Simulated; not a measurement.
{"formula": "Ca6SnO8", "space_group": "Fm-3m", "property": "point defect", "of": {"defect": "Sb on Sn's site"}, "method": {"name": "r²SCAN supercell at one k-point, searched from several starting structures in PBEsol, relaxed in VASP, given its energies by single points in our DFT code, corrected for its size, and set against HSE06's band edges", "program": "VASP 6.6.1 for the supercells' structures, with our DFT code for their energies, our DFT code for the band edges and the permittivity, and pydefect 0.10.1 for the correction", "known_error": "Twenty donors' levels were 0.15 eV from measured ones on average, but the seven deeper than 0.1 eV were 0.4 off and the worst 1.4; formation energies were 0.5 eV off for Schottky and Frenkel pairs, nearly all in halides, and a like calculation of neutral oxygen vacancies was 0.8 eV off. All those tests but the oxygen vacancies' had VASP's energies for the supercells, and not our DFT code's. The cells weren't relaxed again in our DFT code, which would usually change the energies only slightly."}, "notes": ["Charges from +1 to −1 were calculated, in a supercell of 60 atoms whose images lie 9.5 Å apart. There, at one mean-value k-point, away from Γ, VASP relaxed eleven defect structures with PBEsol, and then, with r²SCAN, the best at each charge that the defect held. A relaxation stops, often at its first step in the second functional, once it is predicted to gain under 4 meV more in the first or 8 meV in the second, and that gain is counted. One that runs out of steps may have up to 50 meV left. The size correction (after Kumagai and Oba) uses a static permittivity of 11.1.", "The remaining notes are on the crystal's structure and ground state.", "The gap in r²SCAN is typically 20 to 30% too narrow, by our tests."], "caution": "Some of these results are doubtful; see the notes after them.", "structure": {"cell": {"a": 9.521}, "sites": [["Ca", "24d", 0, 0.25, 0.25], ["Sn", "4a", 0, 0, 0], ["O", "8c", 0.25, 0.25, 0.25], ["O", "24e", 0.2208, 0, 0]], "relaxed_in": "r²SCAN", "starting_structure": "a calculated one, made by putting other elements into a structure from the Materials Project or the Crystallography Open Database and relaxing it with the learned potential PET-OMat"}, "values": {"host_band_gap_eV": 4.9, "stable_charges": null, "transition_levels": [{"charges": "+1/0", "above_valence_band_eV": null, "below_conduction_band_eV": null}, {"charges": "0/-1", "above_valence_band_eV": null, "below_conduction_band_eV": null}], "formation_energy_with_fermi_level_at_valence_band_top_eV": {"+1": -3.48, "0": null, "-1": 5.14}, "formation_energy_with_fermi_level_in_mid_gap_eV": -1.03, "growth_for_these_energies": {"favours_the_defect": "most", "chemical_potentials_from_elements_at_0_K_eV": {"Sb": -0.22, "Sn": -1.19}, "in_equilibrium_with": ["the phases into which the crystal would decompose, in its place", "solid CaO from the Materials Project", "solid Ca₂SnO₄ from the Materials Project", "solid Ca₂Sb₂O₅ (structure by analogy)", "solid Ca₂Sb₂O₇ from the Materials Project"]}, "unpaired_electrons": {"+1": 0, "0": 1, "-1": 0}}, "ground_state": {"method": "r²SCAN", "program": "our DFT code", "energy_above_hull_meV_per_atom": 14, "magnetic_order": "none"}, "notes_on_the_results": {"notes": ["Aligned by the mean electrostatic potential, HSE06's valence-band top lies 0.73 eV below r²SCAN's, and its conduction-band bottom 0.29 eV above r²SCAN's, whose gap is 3.89 eV with the supercell's settings. These values leave out spin–orbit coupling, which hardly changes the ground state's gap. Unless it is said below, a deep level stays put while those edges move, so its depth changes by that edge's shift.", "The formation energies and levels are from single points in our DFT code with r²SCAN, at the same k-point, on the structures that VASP relaxed: the perfect cell's and the defect's at charges of +1, 0 and −1, and also as the trapped electron distorts it. The elements' energies are our DFT code's too, as the chemical potentials are. The structures, the spins, the orbitals that decide which states count and the relaxation that follows a capture are VASP's. So are r²SCAN's own gap and band edges above.", "The charges' crossing (+1/−1) lies 4.31 eV above the valence-band top.", "At a charge of +1, it has 6 O at 2.01 Å, where Sn had 6 O at 2.10 Å. At a charge of −1, it has 6 O at 2.26 to 2.29 Å, where Sn had 6 O at 2.10 Å. At a charge of 0 the defect has the localised electron. 32% of its orbital is on one Sb, with 58% in all on six O nearby. The Sb's 6 bonds to O, of 2.01 Å, lengthen by 0.14 Å.", "These energies put the crystal 14 meV per atom above its competing phases of other formulas, which is within the functional's error, so it is taken as level with them, which narrows the chemical potentials' range or fixes them.", "The following capture's numbers are only for information, and aren't settled, since the energy of one of its two charges isn't. At a charge of 0 the defect can capture a hole from the valence-band top, which frees 4.00 eV. The atoms then move, by 1.4 amu^½ Å in mass-weighted distance, and give 1.44 eV to phonons, so the emission peaks at 2.57 eV. Of that relaxation, 0.40 eV is the correction for the cell's size, mostly for the ions' polarisation beyond it. The motion and its forces are only those within the cell. By the forces that set off that motion, the phonons' mean energy is 60 meV, and so the Huang–Rhys factor is 24. That makes the band 0.69 eV wide at half its height in the cold, and 0.76 eV at 300 K. The two states' parabolas cross 1.1 eV up, which is the classical barrier to capture without light. Any error in HSE06's gap passes into these energies.", "At a charge of 0 the electron is loosely trapped. In our tests such ones came out up to 1.1 eV deeper than in HSE06, so that charge's energy and levels aren't settled.", "These numbers aren't settled, and are only for information. The charges that came out stable are +1, 0 and −1. With the Fermi level at the valence-band top, the formation energy came out at 0.52 eV at a charge of 0. A localised carrier's energy is from an orbital of the distorted cell without it, and moves with its band edge from r²SCAN to HSE06. Counted from the valence-band top, the runs put the level (+1/0) at 4.00 eV and the level (0/−1) at 4.62 eV.", "O₂ is taken as no richer than at 1000 K and 1 bar, and all else is at 0 K. With the Fermi level less than 3.48 eV above the valence-band top its energy is below zero, so it would form until it had pushed the Fermi level back.", "Only the nearest neighbours are listed, so longer bonds may be left out. HSE06 often makes so wide a gap too narrow, by a few tenths of an eV or, in the widest, by over 2 eV, so levels may lie further from one edge or both than is given, and one just inside the true gap may be missed. The edges' error also passes into the formation energies of charged states, and of those with a shallow or localised carrier."]}, "run_times": {"this_property": ["Our DFT code, r²SCAN single point, 6 runs: from 5 s (15 atoms, 4×4×4 k-mesh) to 40 s (60 atoms, 1 k-point, spin-polarised) on 4 vCPUs (Intel Xeon), summing to 2.2 min.", "Our DFT code, HSE06 single point with band energies (15 atoms, 3×3×3 k-mesh, bands at 1 k-point): 18 s on 16 vCPUs (AMD EPYC).", "Our DFT code, r²SCAN single point with band energies, 2 runs (15 atoms, 5×5×5 k-mesh): 10 s (bands at 4 k-points) and 15 s (bands at 14 k-points) on 4 vCPUs.", "Our DFT code, r²SCAN DFPT Γ-point phonons, permittivity and Born charges with their ground state (15 atoms, 4×4×4 k-mesh, further k-points of its own for the field's response): 35 s on 16 vCPUs (Intel Xeon).", "pydefect, finite-size charge corrections, 15 runs: 3 to 4 s each on 4 vCPUs (AMD EPYC), summing to 48 s.", "Its runs, timed or not, include those on the perfect crystal, and any on an element, but not those behind its hull of competing phases."]}}